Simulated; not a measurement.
{"property": "core-level binding energies and their shifts (XPS)", "surface": "bare monoclinic HfO₂(-111)", "species": "iPrOH (isopropanol), adsorbed whole. Its O is bonded to 1 Hf of the surface. It donates 1 hydrogen bond.", "structure_from": "r²SCAN+rVV10 in our DFT code relaxed it, after a search with a learned potential. It's the lowest structure found in which the adsorbate stays whole, and its reactions, which may lead lower, weren't searched for. In that functional it lies at -1.67 eV from the clean slab and the free adsorbate.", "series": ["Core levels after adsorption of water and the alcohols, ROH, on bare monoclinic HfO₂(-111), changing the group R", "Core levels after adsorption of iPrOH on bare oxides, changing the oxide", "Core levels after adsorption of iPrOH on monoclinic HfO₂(-111), changing how the surface is ended"], "slab": "The slab was cut from the bulk crystal, with 3 trilayers, of which the lowest is held. Its back is bare and relaxed. Here its cell has 73 O, 36 Hf, 3 C and 8 H in all, on 1.31 nm², which makes 0.76 of the added species per nm².", "definition": "A binding energy is the energy that takes one electron out of that atom's core shell, with the other electrons relaxed and the nuclei held, as in the main line of an X-ray photoelectron spectrum (XPS). It counts from the clean face's vacuum level, with the substrate's own lines held where they are on the clean face, as spectra are aligned in practice. A measured spectrum counts from the sample's Fermi level, and so lies several eV lower, so it's the distances between the lines here, the substrate's included, that compare with one. A shift is this line less the other, so that a positive one is a higher binding energy. Its initial-state part is the change in the depth of the shell's Kohn–Sham level without a hole, and its final-state part is the rest, which is negative where the hole is better screened. Satellites, multiplets and vibrations are left out.", "method": "Plane-wave PAW DFT in VASP 6.6.1, in r²SCAN, HSE06 and PBEsol, all on that one structure, with a cutoff of 450 eV, real-space projectors, Gaussian smearing of 0.05 eV, the Γ point, and the Coulomb kernel cut off across the vacuum. The PAW files are O, Hf_sv_GW, C and H. Each energy is the difference of two self-consistent total energies, with and without the hole (ΔSCF). The hole is spherical and has no spin, and the rest of the core is frozen. The runs have no spin. The electron leaves the slab. Our own classical correction turns the thin slab, with a hole in every cell, into a thick solid with one hole. It treats the hole as a charge in a layered dielectric (after Komsa and Pasquarello, Phys. Rev. Lett. 110, 095505, 2013), whose permittivity is the slab's own answer to a field in r²SCAN. With a hole the bands' fillings are held, with few or no empty bands, so VASP's warnings of too few bands and of their order are expected. The energy is minimised until a step gains under 3 meV, or for at most 16 steps (twice, if those still gain over 30), in PBEsol from the ground state's orbitals, and then in each other functional from the last one's. That aims at the state which grows out of the ground state, though where the hole pulls an empty level down, electrons can drift into it. Charges are Bader's, from critic2, and count the hole's own. They're only a rough guide to a shift, since a hole makes its atom's basin swell, and the border between two atoms of one element moves easily. So a species' gain of Bader electrons overstates what the hole draws from the slab, most of all where its atom is bonded to the surface. A bond here is a distance within about 0.4 Å of the sum of two covalent radii.", "scale": "The calculation gives only differences, so each functional is made to match one measured line of each element, which no shift depends on: O 1s at 539.9 eV in H2O gas (as given by Ozaki et al., 2016); C 1s at 290.84 eV in CH4 gas (as given by Wang and Chong, 2025); Hf 4f7/2 at 14.2 eV from the Fermi level in hafnium (as given by the X-Ray Data Booklet), with HSE06 made to match r²SCAN on HfCl4 gas instead. ", "known_errors": "Our lab check was on OH, water and small molecules on oxides, half of them on TiO₂. r²SCAN missed 14 measured shifts between two lines of one element in one sample by 0.30 eV on average, or 11% of their mean size (HSE06 by 0.31 eV and PBEsol by 0.29 eV), and by 1.1 at most, and had the right sign in 14 of the 14 of 0.2 eV or more. It missed 4 distances between lines of unlike elements by 0.34 eV on average, or 0.16% (HSE06 by 0.26 eV and PBEsol by 0.53 eV), and by 0.5 at most. That met our own marks. It had no case like this one, with such a species on this sort of substrate, so these values' errors may be larger. A transition metal's own line in a compound is less sure: r²SCAN missed 6 measured shifts of Ti, Cr, Fe and Co between gases by 0.45 eV on average, or 18% (HSE06 by 0.30 eV). The scale of Hf is set in a metallic crystal, and carries over to other materials less well. On such scales r²SCAN's binding energies of gases were off from measurements by -0.1 to +0.1 eV for Sn, -1.2 to -0.3 eV for Ti, -1.1 to -0.3 eV for Cr, +0.3 to +0.4 eV for Fe and +0.2 to +0.9 eV for Co (at most 0.3%), and no other element was tested. A distance between such a line and another element's has that error too, and shifts between like compounds should be surer. On the molecules by which we chose the PAW files, r²SCAN's shifts differed on average from those of all-electron PySCF, whose whole core relaxes, by 0.03 eV for O (2%; 8 molecules; 0.05 eV in the final-state part alone), 0.05 eV for C (1%; 10 molecules; 0.03 eV in the final-state part alone) and 0.04 eV for Hf (2%; 3 molecules; 0.25 eV in the final-state part alone). In tests on a few insulators and semiconductors, a line moved by 0.03 eV on average and 0.16 at most with the holes twice as far apart, at the same coverage (21 holes, in PBEsol); by 0.03 eV on average and 0.10 at most with a thicker slab (9 holes, in PBEsol); by 0.01 eV on average and 0.08 at most with a finer k-mesh (15 holes, in PBEsol); by 0.03 eV on average and 0.13 at most with a cutoff of 600 eV and exact projectors (9 holes, in r²SCAN). Between our thin slabs of one compound, the distance of the substrate's own lines from each other varies by up to about 0.4 eV (0.7 in SrTiO₃). No shift of a surface species from a free molecule was checked against measurements, and such a one also has the error of the face's vacuum level. The lines are for this coverage, and include the field of the species in the other cells. In three PBEsol tests outside metals, a quarter of the coverage moved a line by 0.14 to 0.37 eV, or 14 to 27% of the species' change to the vacuum level. A line also depends on its structure: bonds 0.02 Å shorter moved one molecule's Hf 4f by 0.22 eV.", "substrate": {"about": "Its own lines are of a hole on one atom near the clean slab's middle, which is only 4 Å under its outermost atoms, moved by their initial-state shifts to the mean of that element's atoms there.", "binding_energy_eV": {"Hf 4f7/2": {"r²SCAN": 21.57, "HSE06": 21.54, "PBEsol": 21.24}, "O 1s": {"r²SCAN": 535.48, "HSE06": 535.48, "PBEsol": 535.65}}, "standard_deviation_of_those_atoms'_levels_in_r²SCAN_eV": {"Hf": 0.1, "O": 0.33}, "electronic_permittivity_in_the_slab's_middle_in_r²SCAN": 4.5, "change_of_the_vacuum_level_from_the_clean_face's_in_r²SCAN_eV": -0.54}, "lines": [{"line": "O 1s", "atom": "O1", "which_is": "O in iPrOH, bonded to H and C, and to Hf of the surface", "atoms_like_it_with_itself": 1, "bond_lengths_ang": {"H": [1.04], "C": [1.45], "surface Hf": [2.21]}, "hydrogen_bonds": ["donated to O, 1.50 Å from the H"], "height_over_the_clean_face's_outermost_heavy_atom_ang": 0.7, "binding_energy_eV": {"r²SCAN": 537.69, "HSE06": 537.69, "PBEsol": 537.74}, "shifts": [{"from": "the substrate's own line", "eV": {"r²SCAN": 2.21, "HSE06": 2.2, "PBEsol": 2.09}, "initial-state_part_in_r²SCAN_eV": 1.11, "final-state_part_in_r²SCAN_eV": 1.1}, {"from": "free iPrOH's O bonded to H and C", "eV": {"r²SCAN": -0.8, "HSE06": -0.81, "PBEsol": -0.82}, "initial-state_part_in_r²SCAN_eV": 1.31, "final-state_part_in_r²SCAN_eV": -2.11}], "in_r²SCAN": {"bader_charge_without_and_with_the_hole_e": [-1.27, -0.77], "species'_gain_of_bader_electrons_with_the_hole": 0.21, "correction_for_the_hole's_images_already_included_eV": 2.54}}, {"line": "C 1s", "atom": "C2", "which_is": "C in iPrOH, bonded to H, O and 2 C", "atoms_like_it_with_itself": 1, "bond_lengths_ang": {"H": [1.1], "O": [1.45], "C": [1.51, 1.51]}, "height_over_the_clean_face's_outermost_heavy_atom_ang": 1.9, "binding_energy_eV": {"r²SCAN": 291.91, "HSE06": 291.99, "PBEsol": 291.9}, "shifts": [{"from": "free iPrOH's C bonded to H, O and 2 C", "eV": {"r²SCAN": -0.34, "HSE06": -0.32, "PBEsol": -0.41}, "initial-state_part_in_r²SCAN_eV": 0.97, "final-state_part_in_r²SCAN_eV": -1.31}], "in_r²SCAN": {"bader_charge_without_and_with_the_hole_e": [0.49, -0.58], "species'_gain_of_bader_electrons_with_the_hole": 0.14, "correction_for_the_hole's_images_already_included_eV": 2.72}}, {"line": "C 1s", "atom": "C3", "which_is": "C in iPrOH, bonded to 3 H and C", "atoms_like_it_with_itself": 2, "bond_lengths_ang": {"H": [1.09, 1.09, 1.09], "C": [1.51]}, "height_over_the_clean_face's_outermost_heavy_atom_ang": 3.0, "binding_energy_eV": {"r²SCAN": 290.36, "HSE06": 290.38, "PBEsol": 290.34}, "shifts": [{"from": "free iPrOH's C bonded to 3 H and C (the mean of 2 such atoms, at 290.64 eV in r²SCAN, which lie from 290.56 to 290.73)", "eV": {"r²SCAN": -0.29, "HSE06": -0.27, "PBEsol": -0.34}, "initial-state_part_in_r²SCAN_eV": 0.75, "final-state_part_in_r²SCAN_eV": -1.04}], "in_r²SCAN": {"bader_charge_without_and_with_the_hole_e": [-0.01, -1.1], "species'_gain_of_bader_electrons_with_the_hole": 0.1, "range_of_the_like_atoms'_initial-state_shifts_from_this_one_eV": [0.0, 0.13], "correction_for_the_hole's_images_already_included_eV": 2.87}}, {"line": "Hf 4f7/2", "atom": "Hf4", "which_is": "surface Hf bonded to 6 O, and to O of the species", "atoms_like_it_with_itself": 1, "bond_lengths_ang": {"O": [2.09, 2.11, 2.12, 2.13, 2.16, 2.2], "species O": [2.21]}, "height_over_the_clean_face's_outermost_heavy_atom_ang": -1.3, "binding_energy_eV": {"r²SCAN": 21.62, "HSE06": 21.61, "PBEsol": 21.28}, "shifts": [{"from": "the substrate's own line", "eV": {"r²SCAN": 0.06, "HSE06": 0.08, "PBEsol": 0.04}, "initial-state_part_in_r²SCAN_eV": -0.03, "final-state_part_in_r²SCAN_eV": 0.09}], "in_r²SCAN": {"bader_charge_without_and_with_the_hole_e": [2.65, 2.79], "correction_for_the_hole's_images_already_included_eV": 2.23}}], "agreement_of_the_functionals": {"shifts_whose_sign_they_agree_on": 4, "shifts_whose_sign_they_disagree_on": 0, "other_shifts_within_0.1_eV_of_zero_in_one_or_more": 1, "their_mean_span": "0.07 eV, or 9% of the shifts' mean size"}, "clean_face's_top_atoms'_binding_energies_in_r²SCAN_eV": ["O bonded to 2 Hf, 0.0 Å deep: 534.35", "Hf bonded to 6 O, 1.4 Å deep: 21.67", "O bonded to 3 Hf, 0.5 Å deep: 535.17", "Hf bonded to 7 O, 1.4 Å deep: 21.33", "O bonded to 4 Hf, 2.2 Å deep: 535.37", "O bonded to 3 Hf, 1.0 Å deep: 535.04", "O bonded to 3 Hf, 2.5 Å deep: 535.28"], "structure": {"about": "In Å, with z along the outward normal. The atoms with lines are numbered, and the rest of the species and the slab's nearest atoms follow.", "cell_ang": [[11.87, 0.0, 0.0], [-4.945, 11.033, 0.0], [0.0, 0.0, 23.0]], "atoms": ["O1 0.00 0.00 0.00", "C2 0.81 -0.01 1.20", "C3 0.11 -0.83 2.26", "Hf4 0.41 0.78 -2.03", "C 1.03 1.43 1.61", "H -0.85 -0.38 2.51", "H -0.07 -1.85 1.90", "H 0.72 -0.88 3.16", "H 1.78 -0.47 0.95", "H 1.51 2.00 0.81", "H 0.08 1.91 1.84", "H 1.67 1.48 2.49", "H -0.48 -0.91 -0.16", "O -1.20 -2.13 -0.68", "O -1.61 0.21 -2.01", "O 0.83 -1.21 -2.63", "O 1.59 2.35 -2.80", "O -0.73 2.55 -1.72", "O 2.41 0.37 -1.34", "O 0.04 0.73 -4.20", "Hf -2.82 -1.40 -1.66", "Hf -0.16 -3.12 -2.15", "O 2.35 4.16 -1.14", "Hf 3.49 2.26 -1.62", "Hf 2.89 -1.66 -1.87", "O 1.68 -3.19 -1.13", "Hf 1.17 -1.10 -4.72", "Hf -2.73 2.00 -1.89", "Hf 1.34 2.33 -4.95", "Hf 0.47 4.23 -2.11", "O 2.46 0.48 -4.90"]}, "run_times": ["the ground state of a slab in VASP, in PBEsol and then r²SCAN and then HSE06, with its answer to a field (120 atoms): 3,023 s on 16 vCPUs (AMD EPYC).", "a core hole of a slab in VASP, in PBEsol and then r²SCAN and then HSE06, 4 runs (120 atoms): 2,022 to 2,253 s each on 16 vCPUs (AMD EPYC, Intel Xeon)."]}